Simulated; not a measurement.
{"formula": "EuAlF5", "space_group": "Immm", "property": "refractive index and optical absorption", "method": {"name": "r²SCAN by independent particles, moved to HSE06's gap, without excitons, local fields, phonons or spin–orbit coupling", "program": "dft", "known_error": "We have no test on magnets, and in our tests on 54 other crystals with direct gaps over 1.2 eV, it missed the refractive index measured below the gap by 3% on average."}, "notes": ["The onsets share the error of HSE06's gap. In our tests on three rock-salt chalcogenides of divalent europium, HSE06's gap was 1 to 1.5 eV narrower than the measured one, and we have no test on its other compounds.", "The remaining notes are on the crystal's structure and ground state.", "r²SCAN can make the volume of a compound of divalent Eu 5% too small.", "Going by its formulas, the lowest mixture of competing phases holds more trivalent Eu than the crystal does. r²SCAN binds that ion too weakly, and so puts the crystal too low against that mixture, by up to about 30 meV per atom.", "r²SCAN puts europium's filled 4f states too high, so the real gap may be much wider than r²SCAN's.", "r²SCAN can choose the wrong magnetic order, or give one to a crystal that really has none."], "caution": "Some of these results are doubtful; see the notes after them.", "structure": {"cell": {"a": 3.781, "b": 6.716, "c": 8.27}, "sites": [["Eu", "2a", 0, 0, 0], ["Al", "2c", 0.5, 0.5, 0], ["F", "2d", 0.5, 0, 0.5], ["F", "4h", 0, 0.2702, 0.5], ["F", "4i", 0, 0, 0.2872]], "relaxed_in": "r²SCAN", "starting_structure": "a calculated one, made by putting other elements into a structure from the Materials Project or the Crystallography Open Database and relaxing it with the learned potential PET-OMat"}, "values": {"refractive_index_at_long_wavelengths": 1.43, "electronic_permittivity": 2.05, "refractive_index_at_589_nm": 1.44, "refractive_index_at_589_nm_by_polarisation": {"along a": 1.47, "along b": 1.43, "along c": 1.43}, "birefringence_at_long_wavelengths": 0.027, "birefringence_at_589_nm": 0.034, "abbe_number": 40, "onset_of_direct_absorption_at_1_per_μm_eV": 4.27, "onset_above_band_gap_eV": 1.07, "onset_of_direct_absorption_at_10_per_μm_eV": 4.51, "direct_absorption_at_589_nm_per_μm": 0, "efficiency_of_an_ideal_solar_cell_0.5_μm_thick_by_direct_absorption_percent": 0.1}, "ground_state": {"method": "r²SCAN", "program": "dft", "energy_above_hull_meV_per_atom": 57, "magnetic_order": "ferromagnetic", "kind_of_order_is_decided_in_this_method": false}, "notes_on_the_results": {"notes": ["Every transition is moved up by 2.39 eV, which makes the least direct gap 3.20 eV, as in HSE06. That is also its band gap.", "The transition across r²SCAN's least direct gap, at Γ, is forbidden or nearly so: its Kane energy 2|p|²/m is under 0.01 eV. No transition at that point up to 3.0 eV higher has a mean Kane energy of 1 eV.", "Direct absorption that is under 1 per μm, but can still matter in a thick piece, begins at the least direct gap of 3.20 eV.", "Some polarisation reaches 1 per μm at 4.25 eV, and at 4.45 eV all of them do, a spread of 0.20 eV. By axis, it is first reached at 4.25 eV along a, 4.36 eV along b and 4.45 eV along c.", "Up to 10 eV, the mean ε₂, smoothed by 0.1 eV, has peaks of 0.74 at 4.9 eV, 0.82 at 5.4 eV and 0.42 at 8.3 eV.", "The shift exceeds the gap that it corrects, so the strength of the absorption near the edge is uncertain. Where that absorption is strong, the index is uncertain too, even at long wavelengths. In a magnet one shift for all transitions is crude, and those within an ion's own shell, which colour many such crystals, are missing. r²SCAN misplaces the f levels of Eu, so the transitions from or to them are unreliable.", "The remaining notes are on the crystal's structure and ground state.", "The crystal lies 57 meV per atom above another structure of this formula, one built by analogy with a form of BaAlF₅, in space group P2_12_12_1.", "The magnetic order is undecided, since the lowest states are too close to rank with confidence.", "The gap depends on the order: in r²SCAN and on the same k-points, another state, with opposed spins and no net moment, has a gap that is 0.14 eV wider."]}, "run_times": {"this_property": ["HSE06 single point with band energies (7 atoms, 81 k-points, bands at 5 k-points, spin-polarised): 12 s on 16 vCPUs (Intel Xeon).", "r²SCAN single point with independent-particle optics (7 atoms, 360 k-points, 66 bands, k·p interpolation between the k-points, spin-polarised): 75 s on 4 vCPUs (Intel Xeon).", "r²SCAN single point with independent-particle optics (7 atoms, 360 k-points, 1 k-point for the optics, 22 empty bands, spin-polarised): 71 s on 4 vCPUs (Intel Xeon).", "Together these used 13 vCPU-minutes."]}}